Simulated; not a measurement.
{"material": "A free film of tetragonal (P4₂/nmc) Hf0.5Zr0.5O2 with (001) faces, 6 layers of cations thick, at -1.5% biaxial strain, bare", "series": ["A free film of tetragonal (P4₂/nmc) Hf0.5Zr0.5O2 with (001) faces, 6 layers of cations thick, bare. What changes is the strain.", "A free film of a compound in the phase tetragonal (P4₂/nmc) with (001) faces, 6 layers of cations thick, at -1.5% biaxial strain, bare. What changes is the compound.", "A free film of Hf0.5Zr0.5O2 with faces that come from the fluorite cube's {100}, 6 layers of cations thick, at -1.5% biaxial strain, bare. What changes is the phase and its face."], "method": "Plane-wave PAW DFT in VASP 6.6.1, with static nuclei and a 600 eV cutoff, on a neutral periodic film of Zr6Hf6O24 with 14 Å of vacuum and a dipole correction. It was cut from the crystal's r²SCAN+rVV10 structure (indexed on a cell of 3.580, 3.580 and 5.181 Å at 90.0°, 90.0° and 90.0°), with a face of 4.987 × 4.987 Å at 90.0°. Hf and Zr fill alternate planes, which cross the film. Energies are on a 2×2 k-mesh that is shifted off Γ. Levels are on a 2×2 one with Γ, which can miss a band's edge, and so are HSE06's energies, as differences from r²SCAN+rVV10's. One-shot HSE06 is HSE06's energy and levels on r²SCAN+rVV10's orbitals, without self-consistency. There is no vibrational energy, substrate or electrode. The learned potential PET-MAD, with an electrostatic term of ours, relaxed 173 arrangements of a face on 1 cut between the layers of cations, with the inside held, and then 10 whole films. It also relaxed 8 starts made from the forms that like films take at another thickness or strain, in a smaller cell or in a like compound, or from its own with Hf and Zr exchanged. With steps from PET-MAD, r²SCAN+rVV10 relaxed 2 structures, and this is the lowest that keeps the phase. The others ended -0.13 eV from it. No larger cell was searched, and no other phase unless this film or a like one fell into it. Every atom was free, with no symmetry. The other functionals' values are single points on that structure and on its crystal's. By our own marks, a film keeps its phase if at most a twentieth of its middle layers' bonds break, as few are new, and as vectors they lie within 0.3 Å of the crystal's on average, and keep 40% of the differences between their lengths. A bond that moves by over 1.2 Å counts as broken.", "known_errors": ["r²SCAN+rVV10's bare surface energies, as means over Wulff shapes, against 17 measured on oxides, nearly all by calorimetry on powders: 28% off on average (our mark is 25%), and 7 are too large in size; the changes between them are 79% off (mark 50%), and 37 of 49 go the right way. This missed our marks. The measurements disagree too: monoclinic ZrO2 has 3.45 J/m² by its heat of solution (Radha et al., 2009), and 1.93 by that of adsorbing water (Drazin and Castro, 2015).", "r²SCAN+rVV10's shifts of the outer atoms, against 18 from diffraction on TiO2, Al2O3, MgO and ZnO: 64% off on average (our mark is 40%), and 12 are too large in size; 16 of 18 have the right sign. This missed our marks.", "The crystals' ionisation energies in HSE06, one-shot or self-consistent, against 9 from photoemission on oxides and GaN: 7% off on average (our mark is 10%), and 3 are too large in size; the changes between them are 71% off (mark 50%), and 24 of 27 go the right way. This missed our marks.", "A search with twice the effort, from another seed, found a lower form, by over 0.02 J/m², in 0 of 40 bare films that keep their phase. The largest gain was 0.00 J/m², or 0% of their mean surface energy.", "The records give the forms so found, but a film with no such start may have missed as much.", "In PBEsol, Quantum ESPRESSO's energies for each area differ from VASP's by 1.1% on average, in 82 of our bare films.", "On average over the 306 of our bare Hf0.5Zr0.5O2 films that had both, one-shot HSE06 differs from self-consistent HSE06 by 0.2% in the energy for each area, +0.05 eV (+0.6%) in the ionisation energy and +0.13 eV (+2.4%) in the gap."], "doubts": ["Some of these results are doubtful; see the notes after them."], "thickness_at_the_crystal's_density_nm": 1.57, "r²SCAN+rVV10_phase": "Of the 48 bonds that its middle has as cut, it has broken 0, and it has made 0 new. As vectors they lie 0.04 Å from the crystal's, and have 117% of the differences between their lengths. The coordination there is 6.3. So it keeps its phase. It is only metastable, as another film that was found lies 0.13 eV a cell (11 meV per cation) lower in r²SCAN+rVV10, at the same lattice. Of the 48 bonds that that one's middle has as cut, it has broken 6, and it has made 0 new. As vectors they lie 0.78 Å from the crystal's, and have -158% of the differences between their lengths. The coordination there is 6.4. So it has left its phase, as it was cut. Of the compound's crystals that we calculated, each turned and strained to fit, the nearest to its middle is monoclinic (P2₁/c), with the atoms a root-mean-square 0.25 Å off, and the next is non-polar orthorhombic (Pbcn), at 0.29 Å. That is no close fit.", "energies": {"about": "The film's energy over that of its crystal under the same strain, for the area of its two faces, so it's their mean.", "surface_energy_J_per_m2": {"r²SCAN+rVV10": 1.676, "r²SCAN": 1.391, "PBEsol": 1.365, "LDA": 1.694, "one-shot HSE06": 1.267, "HSE06": 1.267, "spread_as_percent_of_the_main_value": 25}, "the_compound's_usual_phase": "monoclinic (P2₁/c)", "the_film's_energy_over_that_phase's_crystal_meV_per_cation": {"r²SCAN+rVV10": 557.5, "r²SCAN": 510.2, "PBEsol": 483.0, "LDA": 519.6, "one-shot HSE06": 478.8, "HSE06": 477.6}, "its_own_crystal's_part_of_that_meV_per_cation": {"r²SCAN+rVV10": 123.8, "r²SCAN": 150.2, "PBEsol": 129.7, "LDA": 81.4, "one-shot HSE06": 151.0, "HSE06": 149.8}}, "r²SCAN+rVV10_stress": {"about": "The film's stress beyond its crystal's, as the mean of its two faces. It's positive where a face would shrink, and x is along the cell's first axis.", "surface_stress_N_per_m": {"xx": 2.97, "yy": 3.04, "xy": -5.94}, "the_crystal's_own_GPa": {"xx": -9.58, "yy": -9.56, "xy": 0.04}}, "levels_eV": {"the_top's_vacuum_over_the_bottom's": {"r²SCAN+rVV10": 0.0, "r²SCAN": 0.0, "PBEsol": 0.0, "LDA": 0.0, "HSE06": 0.0}, "about_the_edges": "Against the vacuum beside each face. The film's own edges are its last filled and first empty levels, wherever in the film they lie. The crystal's edges are those of the bulk, placed by the mean potential at the middle layers' cations, so they leave out surface states and confinement.", "the_film's_own_edges": {"r²SCAN+rVV10": {"top": {"ionisation_energy": 7.81, "electron_affinity": 3.6}, "bottom": {"ionisation_energy": 7.81, "electron_affinity": 3.6}, "gap": 4.21}, "one-shot HSE06": {"top": {"ionisation_energy": 8.59, "electron_affinity": 3.14}, "bottom": {"ionisation_energy": 8.59, "electron_affinity": 3.14}, "gap": 5.45}, "HSE06": {"top": {"ionisation_energy": 8.55, "electron_affinity": 3.21}, "bottom": {"ionisation_energy": 8.55, "electron_affinity": 3.21}, "gap": 5.34}}, "the_crystal's_edges": {"r²SCAN+rVV10": {"top": {"ionisation_energy": 8.22, "electron_affinity": 3.33}, "bottom": {"ionisation_energy": 8.22, "electron_affinity": 3.33}, "gap": 4.89}, "one-shot HSE06": {"top": {"ionisation_energy": 8.94, "electron_affinity": 2.81}, "bottom": {"ionisation_energy": 8.94, "electron_affinity": 2.81}, "gap": 6.13}, "HSE06": {"top": {"ionisation_energy": 8.96, "electron_affinity": 2.91}, "bottom": {"ionisation_energy": 8.96, "electron_affinity": 2.91}, "gap": 6.05}}}, "r²SCAN+rVV10_structure": {"about": "Coordinations are Hoppe's effective ones, with their weighted bond lengths. An anion's charge is Bader's, with its hydrogens'. A face's anions are those down to 1.2 Å under its outer layer of cations.", "space_group_within_0.05_A": "P-1", "its_cut_leaves_two_like_faces": true, "the_crystal": {"coordination": 6.7, "bond_A": 2.134, "bader_charge_e": 2.67, "anions": ["8 O on 4 cations at 2.20 Å, -1.34 e"]}, "layers_of_cations_from_the_top": {"coordination": [4.7, 5.9, 6.3, 6.3, 5.9, 4.7], "bond_A": [2.038, 2.098, 2.117, 2.117, 2.098, 2.038], "bader_charge_e": [2.59, 2.66, 2.66, 2.66, 2.66, 2.59]}, "spacings_between_them_A": [2.659, 2.633, 2.624, 2.633, 2.659], "their_changes_from_the_crystal's_percent": [1.9, 0.9, 0.6, 0.9, 2.0], "each_face's_anions_and_any_foreign_ones_inside": {"top": ["2 O on 2 cations at 2.01 Å, -1.27 e", "2 O on 4 cations at 2.23 Å, -1.33 e"], "bottom": ["2 O on 2 cations at 2.01 Å, -1.27 e", "2 O on 4 cations at 2.23 Å, -1.33 e"]}, "cell_A": [[4.987, 0.0, 0.0], [0.0, 4.987, 0.0], [0.0, 0.0, 29.1]], "fractional_positions": {"O": "0.7434 0.2509 0.7600; 0.2351 0.7600 0.7600; 0.7342 0.7522 0.6940; 0.2438 0.2601 0.6938; 0.7496 0.2492 0.6696; 0.2293 0.7631 0.6696; 0.7423 0.7532 0.6007; 0.2439 0.2569 0.6006; 0.7465 0.2551 0.5803; 0.2412 0.7560 0.5802; 0.7477 0.7605 0.5097; 0.2455 0.2572 0.5097; 0.7481 0.2609 0.4903; 0.2458 0.7577 0.4903; 0.7498 0.7598 0.4197; 0.2449 0.2611 0.4197; 0.7467 0.2589 0.3993; 0.2480 0.7628 0.3993; 0.2365 0.2703 0.3304; 0.7566 0.7561 0.3304; 0.2510 0.7677 0.3061; 0.7419 0.2593 0.3061; 0.7505 0.7585 0.2400; 0.2425 0.2679 0.2400", "Zr": "0.4894 0.5054 0.7287; 0.4917 0.0034 0.6359; 0.4972 0.5087 0.5451; 0.4967 0.0097 0.4549; 0.4983 0.5118 0.3642; 0.4967 0.0134 0.2713", "Hf": "0.9895 0.0056 0.7252; 0.9920 0.5034 0.6353; 0.9972 0.0089 0.5451; 0.9965 0.5097 0.4549; 0.9984 0.0117 0.3647; 0.9967 0.5133 0.2748"}}, "notes_on_the_results": {"doubts": ["No barrier towards the lower film was calculated, so this one may only rest on a shoulder on the way there."]}, "run_times": ["a crystal's r²SCAN+rVV10 relaxation in VASP, with steps from PET-MAD, 6 runs (12 to 24 atoms): 246 to 776 s each on 16 vCPUs (AMD EPYC, Intel Xeon).", "a crystal's r²SCAN+rVV10 relaxation in VASP, with steps from PET-MAD (12 atoms): 274 s on 8 vCPUs (AMD EPYC).", "a search of the faces with the learned potential PET-MAD, 2 runs (36 atoms): 126 to 194 s each on 16 vCPUs (AMD EPYC, Intel Xeon).", "a film's r²SCAN+rVV10 relaxation in VASP, with steps from PET-MAD, 2 runs (36 atoms): 748 to 752 s each on 16 vCPUs (AMD EPYC, Intel Xeon).", "relaxations with the learned potential PET-MAD, 2 runs (36 atoms): 36 to 45 s each on 8 vCPUs (AMD EPYC, Intel Xeon).", "a film's single points in VASP, in r²SCAN+rVV10, r²SCAN, PBEsol and the LDA, with Bader's charges by critic2 (36 atoms): 782 s on 16 vCPUs (Intel Xeon).", "a film's one-shot HSE06 single point in VASP, after one in r²SCAN+rVV10 (36 atoms): 442 s on 16 vCPUs (AMD EPYC).", "a film's HSE06 single point in VASP, after one in r²SCAN+rVV10 (36 atoms): 1,887 s on 32 vCPUs (Intel Xeon).", "a crystal's single points in VASP, in r²SCAN+rVV10, r²SCAN, PBEsol and the LDA, with Bader's charges by critic2, 2 runs (12 atoms): 139 to 248 s each on 8 vCPUs (AMD EPYC).", "a crystal's one-shot HSE06 single point in VASP, after one in r²SCAN+rVV10, 4 runs (12 atoms): 81 to 210 s each on 8 vCPUs (AMD EPYC, Intel Xeon).", "a crystal's HSE06 single point in VASP, after one in r²SCAN+rVV10, 2 runs (12 atoms): 622 to 675 s each on 16 vCPUs (AMD EPYC, Intel Xeon).", "a crystal's single points in VASP, in r²SCAN+rVV10, r²SCAN, PBEsol and the LDA, with Bader's charges by critic2, 2 runs (12 atoms): 173 to 322 s each on 16 vCPUs (AMD EPYC).", "a crystal's HSE06 single point in VASP, after one in r²SCAN+rVV10, 2 runs (12 atoms): 929 to 1,225 s each on 32 vCPUs (AMD EPYC)."]}